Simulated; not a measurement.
{"series": "A molecule parts over two of the surface's atoms (the etchant: HCl; the proton's relay: none; the cation's halogens: F₂; the atoms to which its halves are drawn: a cation and O)", "what_changes": "the surface and its site", "about": "These values are gathered from the members' own records, and the series may have further members that aren't given here. A pair of members is compared in the methods that have both. The methods disagree on it if two put it in opposite orders, each by more than any stated margin, and it's otherwise too close to tell if one is within that margin. Signs are counted likewise. A percentage is null where the mean size is within the margin. Agreement between methods doesn't show that they're right.", "quantities": [{"quantity": "the largest rise on the whole way from the reactants to the products, any desorption included, in eV", "methods_and_checks": ["Plane-wave PAW DFT on slabs in the DFT code, with no zero-point terms. A learned potential proposed the structures, r²SCAN+rVV10 converged them, and any other method is a single point on those. This sort of step hasn't been checked against measurements. Where 17 saddles from the same search were set against experiments, mostly for small molecules on silicon and metals, r²SCAN+rVV10's energy from the gas was off by 0.38 eV on average (70% of their mean size), and too low in 16. RPBE has no dispersion term, so can put a state that dispersion binds, as it does a large adsorbed molecule, far too high. The methods' agreement is therefore also counted without it."], "members": [{"member": "fluorinated monoclinic HfO₂(001), with 7.6 bridging F per nm²; site 1, Hf and O", "note": "No saddle was found. Its own record lists a doubt.", "r²SCAN+rVV10": 0.0}, {"member": "fluorinated rutile TiO₂(110), with 5.2 terminal F and 5.2 bridging F per nm²; site 2, Ti and O", "note": "Its own record lists a doubt. Its path also pulls a cation from its site.", "r²SCAN+rVV10": 1.35, "HSE06-D3(BJ)": 1.46, "rev-vdW-DF2": 1.4, "RPBE": 1.94, "ωB97M-V": 1.63}]}, {"quantity": "the reaction energy, in eV", "methods_and_checks": ["Plane-wave PAW DFT on slabs in the DFT code, with no zero-point terms. A learned potential proposed the structures, r²SCAN+rVV10 converged them, and any other method is a single point on those. This sort of step hasn't been checked against measurements. Where 17 saddles from the same search were set against experiments, mostly for small molecules on silicon and metals, r²SCAN+rVV10's energy from the gas was off by 0.38 eV on average (70% of their mean size), and too low in 16. RPBE has no dispersion term, so can put a state that dispersion binds, as it does a large adsorbed molecule, far too high. The methods' agreement is therefore also counted without it."], "members": [{"member": "fluorinated monoclinic HfO₂(001), with 7.6 bridging F per nm²; site 1, Hf and O", "note": "Its own record lists a doubt. Its path ends as *HfF₂–Cl + H (on 1 O).", "r²SCAN+rVV10": -1.43, "HSE06-D3(BJ)": -1.44, "rev-vdW-DF2": -1.18, "RPBE": -0.61, "ωB97M-V": -1.47}, {"member": "fluorinated rutile TiO₂(110), with 5.2 terminal F and 5.2 bridging F per nm²; site 2, Ti and O", "note": "Its own record lists a doubt. Its path also pulls a cation from its site. Its path ends as *TiF₂–Cl + H (on 1 O).", "r²SCAN+rVV10": 0.75, "HSE06-D3(BJ)": 0.83, "rev-vdW-DF2": 0.78, "RPBE": 1.0, "ωB97M-V": 0.85}], "agreement": {"margin": 0.03, "all methods but RPBE": {"on_each_member's_sign": {"agree": 2, "disagree": 0}, "on_each_pair's_order": {"agree": 1, "disagree": 0}}, "all methods": {"on_each_member's_sign": {"agree": 2, "disagree": 0}, "on_each_pair's_order": {"agree": 1, "disagree": 0}}, "HSE06-D3(BJ) against r²SCAN+rVV10": {"on_each_member's_sign": {"agree": 2, "disagree": 0}, "on_each_pair's_order": {"agree": 1, "disagree": 0}, "mean_difference": 0.035, "mean_absolute_difference_as_percent_of_the_mean_size": 4.1, "mean_absolute_difference_in_changes_between_members_as_percent_of_their_mean_size": 4.1}, "rev-vdW-DF2 against r²SCAN+rVV10": {"on_each_member's_sign": {"agree": 2, "disagree": 0}, "on_each_pair's_order": {"agree": 1, "disagree": 0}, "mean_difference": 0.14, "mean_absolute_difference_as_percent_of_the_mean_size": 12.8, "mean_absolute_difference_in_changes_between_members_as_percent_of_their_mean_size": 10.1}, "ωB97M-V against r²SCAN+rVV10": {"on_each_member's_sign": {"agree": 2, "disagree": 0}, "on_each_pair's_order": {"agree": 1, "disagree": 0}, "mean_difference": 0.03, "mean_absolute_difference_as_percent_of_the_mean_size": 6.4, "mean_absolute_difference_in_changes_between_members_as_percent_of_their_mean_size": 6.4}, "RPBE against r²SCAN+rVV10": {"on_each_member's_sign": {"agree": 2, "disagree": 0}, "on_each_pair's_order": {"agree": 1, "disagree": 0}, "mean_difference": 0.535, "mean_absolute_difference_as_percent_of_the_mean_size": 49.1, "mean_absolute_difference_in_changes_between_members_as_percent_of_their_mean_size": 26.1}}}]}